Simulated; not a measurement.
{"formula": "AcPuPO2", "space_group": "Cmcm", "property": "magnetic ground state among collinear orders", "method": {"name": "r²SCAN", "program": "dft", "known_error": "On compounds of Ce, Yb and the actinides in our tests, it told rightly whether a magnet has a net moment or is an antiferromagnet in 29 of 41, and gave moments to 30 of 43 that have no magnetic order."}, "notes": ["The moments are spins alone, and a site's is that within a sphere whose radius is about 0.4 of its atom's shortest bond.", "The values with spin–orbit coupling rest on a further run, with no atom moved and the spins started along c. All the others leave it out. A small change in an actinide's spin doesn't show that the coupling matters little.", "A partly filled 5f shell has several states in r²SCAN, and a calculation can end in one that is up to 0.1 eV per atom above the lowest, with another gap and another ranking of the magnetic orders.", "The moments on plutonium are the spins alone, without the orbital moment, which opposes the spin and is usually as large or larger. The real moments on plutonium, and their order, may be quite different, or they may vanish.", "The fillings of the 5f orbitals in these states weren't compared, so some of the difference between them may not be a coupling of the spins.", "r²SCAN puts the filled 5f levels of plutonium too high and the empty ones too low, so the real gap may be much wider than r²SCAN's, as it was by 1.5 to 2 eV in our tests of three dioxides.", "The ground state's two gaps alone don't show whether spin–orbit coupling has inverted the bands.", "With spin–orbit coupling a gap in r²SCAN is usually too narrow, unless the bands are inverted, so it needn't be nearer the real one than the gap without."], "caution": "Some of these results are doubtful; see the notes after them.", "structure": {"cell": {"a": 4.049, "b": 12.373, "c": 7.735}, "sites": [["Ac", "4c", 0, 0.2696, 0.25], ["Pu", "4a", 0, 0, 0], ["P", "4c", 0, 0.5403, 0.25], ["O", "8f", 0, 0.1657, 0.5566]], "relaxed_in": "r²SCAN", "starting_structure": "a calculated one from the Alexandria database"}, "values": {"magnetic_order": "antiferromagnetic", "kind_of_order_is_decided_in_this_method": true, "net_moment_μB_per_formula_unit": 0.0, "site_moments_μB": {"Pu": [3.52, -3.52], "O": [0.07, -0.07]}, "with_spin_orbit": {"sizes_of_spin_moments_μB": {"Pu": 3.31}}, "without_it_on_the_same_k_points": {"sizes_of_spin_moments_μB": {"Pu": 3.52}}, "list_of_orders": [{"order": "the ground state's order (spins opposed in none of the Pu–Pu pairs at 3.88 Å, all at 4.03 Å and half at 6.50 Å)", "energy_meV_per_magnetic_atom": -38}, {"order": "spins opposed in half of the Pu–Pu pairs at 3.88 Å, all at 4.03 Å and half at 6.50 Å", "energy_meV_per_magnetic_atom": -29}, {"order": "spins opposed in all of the Pu–Pu pairs at 3.88 Å, all at 4.03 Å and half at 6.50 Å", "energy_meV_per_magnetic_atom": -17.1}, {"order": "spins opposed in all of the Pu–Pu pairs at 3.88 Å, none at 4.03 Å and all at 6.50 Å", "energy_meV_per_magnetic_atom": -16.1}, {"order": "parallel spins", "energy_meV_per_magnetic_atom": 0}]}, "ground_state": {"method": "r²SCAN", "program": "dft", "energy_above_hull_meV_per_atom": 23}, "notes_on_the_results": {"notes": ["By their coarse meshes of k-points, the list's energies can be several meV off.", "Spins are parallel out to 3.87 Å, and opposed in all of the Pu–Pu pairs at 4.05 Å and in all at 5.60 Å. The spins form alternating (110) layers, 3.8 Å apart.", "This is the lowest state found from nine collinear starts. The list's distances and energies, per Pu, are from rougher runs with fewer k-points, on the structure relaxed from parallel spins. With the two compared states relaxed and with the full k-points, this state lies 39 meV per Pu below parallel spins. The list leaves out further states, from −16.0 up. In the list, the state at 0 is a metal."]}}